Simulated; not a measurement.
{"formula": "InGaO3", "space_group": "R-3", "property": "point defect", "of": {"defect": "interstitial Ga"}, "method": {"name": "DD-RSH-CAM supercell at one k-point, with the atoms held where r²SCAN left them after a search in PBEsol, and corrected for its size", "program": "VASP 6.6.1, with our DFT code for the band gap and the permittivities, and pydefect 0.10.1 for the correction", "known_error": "This sort of defect wasn't checked systematically, but donors' levels deeper than 0.1 eV were 0.4 eV from measured ones on average, and anion vacancies' 0.2 eV."}, "notes": ["Charges from +3 to +1 were calculated, in a supercell of 80 atoms whose images lie 10.5 Å apart. There, at one mean-value k-point, away from Γ, VASP relaxed six defect structures with PBEsol, and then, with r²SCAN, the best at each charge that the defect held. A relaxation stops, often at its first step in the second functional, once it is predicted to gain under 4 meV more in the first or 8 meV in the second, and that gain is counted. One that runs out of steps may have up to 50 meV left. The size correction (after Kumagai and Oba) uses a static permittivity of 12.1 to 16.2 by axis.", "Only its likeliest places were calculated, so a lower one may have been missed. Only the nearest neighbours are listed, so longer bonds may be left out.", "The remaining notes are on the crystal's structure and ground state.", "The gap of an oxide of Zn, Cd, In or tetravalent Sn in r²SCAN is often half the real one."], "caution": "Some of these results are doubtful; see the notes after them.", "values": {"host_band_gap_eV": 4.49, "stable_charges": [3, 2, 1, 0], "further_charges_may_be_stable": true, "transition_levels": [{"charges": "+3/+2", "above_valence_band_eV": 4.34, "below_conduction_band_eV": 0.15, "kind": "shallow donor"}, {"charges": "+2/+1", "above_valence_band_eV": 4.42, "below_conduction_band_eV": 0.07, "kind": "shallow donor"}, {"charges": "+1/0", "above_valence_band_eV": 4.47, "below_conduction_band_eV": 0.02, "kind": "shallow donor"}]}, "structure": {"cell": {"a": 5.226, "c": 14.113}, "sites": [["In", "6c", 0, 0, 0.1382], ["Ga", "6c", 0, 0, 0.3504], ["O", "18f", 0.0223, 0.3797, 0.9216]], "relaxed_in": "r²SCAN", "starting_structure": "a calculated one from the Alexandria database"}, "ground_state": {"method": "r²SCAN", "program": "our DFT code", "energy_above_hull_meV_per_atom": 44, "magnetic_order": "none"}, "notes_on_the_results": {"notes": ["VASP then ran DD-RSH-CAM on two of the defect's structures and on the perfect cell, with the atoms held. Those are the states that were stable in r²SCAN or might become so, and the hybrid hasn't tested any other charge. The valence-band top is the perfect cell's highest level, moved by r²SCAN's step from its k-point to the true top, and the gap of 4.5 eV is DD-RSH-CAM's by our DFT code. DD-RSH-CAM's share of exact exchange falls from 100% at short range to 23% at long range, which is the inverse of the crystal's electronic permittivity, and is half way between at 0.3 Å.", "As the Fermi level rises through the gap, the defect's charge goes from +3 to +2, then +1, then 0. (+3/+2) is shallow: no deeper state of its electron was found, and a hydrogen-like model with a calculated band mass of 0.22 free-electron masses binds it by roughly 0.15 eV. (+2/+1) is shallow: no deeper state of its electron was found, and a hydrogen-like model with a calculated band mass of 0.22 free-electron masses binds it by roughly 0.068 eV. (+1/0) is shallow: no supercell had that charge, and a hydrogen-like model with a calculated band mass of 0.22 free-electron masses binds it by roughly 0.017 eV. No negative state was found to be stable in the gap.", "Counting from the valence-band top, the study from r²SCAN's energies, in HSE06's gap of 3.4 eV, has (+3/+2) shallow, about 0.15 eV from the conduction-band bottom by a hydrogen-like model; (+2/+1) shallow, about 0.068 eV from the conduction-band bottom by a hydrogen-like model; (+1/0) shallow, about 0.017 eV from the conduction-band bottom by a hydrogen-like model.", "At a charge of +3, it has 6 O at 1.99 Å.", "In DD-RSH-CAM some of the charge is in a band at a charge of +2, so that state is left out.", "No run was made at a charge of 0, so a deeper state there isn't ruled out. No run was made at a negative charge, since the search stops where PBEsol shows no level of the defect's own for more electrons, so such a state isn't ruled out.", "These further numbers aren't settled. A state at a charge of +2 isn't counted, since some of the charge is in a band. If it is counted, then by DD-RSH-CAM's own states, at +3 and +2, (+3/+2) lies 0.19 eV inside the conduction band. The energy of so spread an electron depends on the cell. At its one k-point, the perfect crystal's lowest empty level lies 1.11 eV above the conduction-band bottom, and the electron gains up to 0.43 eV by exchange with itself.", "A shallow level's depth isn't the hybrid's own, since the model takes its mass and permittivity from the study in r²SCAN. In our tests on nine oxides of Zn, Cd or main-group metals, DD-RSH-CAM's gap was always wider than the measured one, by 0.7 eV on average. So this gap may be too wide, and levels may lie nearer one edge or both than is given.", "The remaining notes are on the crystal's structure and ground state.", "The crystal lies 44 meV per atom above another structure of this formula, a measured one (COD 4031807) in space group P6_3/mmc."]}, "run_times": {"this_property": ["Our DFT code, r²SCAN DFPT permittivity and Born charges with their ground state (10 atoms, 5×5×5 k-mesh, further k-points of its own for the field's response): 16 s on 16 vCPUs (AMD EPYC).", "Our DFT code, RPA@r²SCAN dielectric matrix at one q-point with its ground state (10 atoms, 4 k-points, 999 empty bands, 150 eV screening cutoff): 11 s on 16 vCPUs (AMD EPYC).", "Our DFT code, DD-RSH-CAM single point (10 atoms, 98 k-points): 38 s on 16 vCPUs (AMD EPYC).", "Our DFT code, DD-RSH-CAM's screened stand-in single point with band energies (10 atoms, 98 k-points, bands at 3 k-points): 53 s on 16 vCPUs (AMD EPYC).", "Our DFT code, r²SCAN single point (10 atoms, 98 k-points): 7 s on 4 vCPUs (AMD EPYC).", "Our DFT code, HSE06 single point with band energies (10 atoms, 98 k-points, bands at 3 k-points): 50 s on 16 vCPUs (AMD EPYC).", "Our DFT code, r²SCAN single point with band energies (10 atoms, 196 k-points, bands at 4 k-points): 9 s on 4 vCPUs (AMD EPYC).", "Our DFT code, r²SCAN DFPT Γ-point phonons, permittivity and Born charges with their ground state (10 atoms, 5×5×5 k-mesh, further k-points of its own for the field's response): 31 s on 16 vCPUs (AMD EPYC).", "pydefect, finite-size charge corrections, 9 runs: 2 to 3 s each on 4 vCPUs (AMD EPYC), summing to 20 s.", "Its runs, timed or not, include those on the perfect crystal, and the semilocal search for the defect's structures."]}}